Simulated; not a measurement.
{"formula": "Ba3YIn2O6", "space_group": "P-3m1", "property": "relaxed structure and formation energy", "method": {"name": "r²SCAN", "program": "dft", "known_error": "On oxides and halides in our tests, it missed measured formation enthalpies by 0.07 eV per atom and volumes by 1% on average. Its competing phases and elements may have used any of our builds. Put on one zero, their energies agreed within 0.13 meV per atom in nine of ten, but about one magnetic run in fifty ended in another state."}, "notes": ["A learned potential took the relaxation's first steps, and DFT finished it. No distortion of lower symmetry was looked for, except any that an order of spins or orbitals brings, so the crystal may be unstable against one.", "The hull is built from a list of measured and predicted phases of these elements, in the same method. Most of those were relaxed by a learned potential and then loosely by DFT, which in a few left the potential's cell as it was.", "In our tests the cohesive energies of 22 transition metals missed by 0.4 eV per atom on average, and a compound carries its elements' errors in proportion.", "The states at the Fermi level are averaged over about 0.1 eV.", "A label such as Ba1 counts that element's sites, in the structure's order.", "The formation energy is relative to bcc Ba, hcp Y (ferromagnetic in r²SCAN, unlike the real metal; the moments lower that metal by about 40 meV per Y atom), tetragonal In and O₂ molecules.", "Our list of phases has no other structure of this formula, so none was compared."], "values": {"formation_energy_eV_per_atom": -2.562, "energy_above_hull_meV_per_atom": 57, "cohesive_energy_eV_per_atom": 5.23, "band_gap_eV": 0.0, "states_at_fermi_level_per_eV_per_atom": 0.23, "unenhanced_sommerfeld_coefficient_mJ_per_K2_per_mol_of_atoms": 0.55, "density_g_per_cm3": 5.92, "volume_Å3_per_atom": 19.33, "magnetic_order": "none", "dimensions_of_bonding": 3, "is_polar": false, "nearest_neighbours_Å": {"In–O": 2.1, "Y–O": 2.23, "Ba–O": 2.82}, "neighbours": {"Ba1": "6 O at 2.86 Å", "Ba2": "9 O (3 at 2.82 and 6 at 3.10 Å)", "Y": "6 O at 2.23 Å [YO₆ octahedron]", "In": "3 O at 2.10 Å [InO₃ trigonal pyramid]", "O": "1 In at 2.10 Å, 1 Y at 2.23 Å and 4 Ba (1 at 2.82, 1 at 2.86 and 2 at 3.10 Å)"}, "shortest_distances_of_other_pairs_Å": {"Ba–In": 3.37, "Ba–Y": 3.56, "Ba–Ba": 3.95}, "lowest_mixture_of_other_formulas": [{"formula": "Ba3In2O6", "space_group": "I4/mmm", "share_of_atoms": 0.524, "formation_energy_eV_per_atom": -2.413, "structure_is_from": "the Materials Project"}, {"formula": "BaY2O4", "space_group": "Pnma", "share_of_atoms": 0.292, "formation_energy_eV_per_atom": -3.585, "structure_is_from": "the Materials Project"}, {"formula": "BaO", "space_group": "Fm-3m", "share_of_atoms": 0.095, "formation_energy_eV_per_atom": -2.759, "structure_is_from": "the Materials Project"}, {"formula": "BaIn4", "space_group": "I4/mmm", "share_of_atoms": 0.089, "formation_energy_eV_per_atom": -0.513, "structure_is_from": "the Materials Project"}], "energy_above_that_mixture_meV_per_atom": 57}, "structure": {"cell": {"a": 6.134, "c": 7.119}, "sites": [["Ba", "1a", 0, 0, 0], ["Ba", "2d", "1/3", "2/3", 0.3765], ["Y", "1b", 0, 0, 0.5], ["In", "2d", "1/3", "2/3", 0.8499], ["O", "6i", 0.1683, 0.8317, 0.6873]], "relaxed_in": "r²SCAN", "before_relaxation": {"source": "a calculated one from the Alexandria database", "space_group": "P-3m1", "cell": {"a": 6.22, "c": 7.176}, "sites": [["Ba", "1a", 0, 0, 0], ["Ba", "2d", "1/3", "2/3", 0.3759], ["Y", "1b", 0, 0, 0.5], ["In", "2d", "1/3", "2/3", 0.8502], ["O", "6i", 0.1679, 0.8321, 0.6872]]}}, "notes_on_the_results": {"notes": ["Through its 6 O, Ba1 shares faces with 2 Y, edges with 6 Ba, and corners with 6 Ba (Ba–O–Ba 180°) and 6 In. Through its 9 O, Ba2 shares faces with 3 Ba, 3 Y and 1 In, edges with 3 Ba and 3 In, and corners with 9 Ba. Through its 6 O, Y shares faces with 8 Ba, and corners with 6 In. Through its 3 O, In shares a face with 1 Ba, edges with 3 Ba, and corners with 3 Ba and 3 Y.", "No lower state came from starting with parallel spins.", "Its Fermi level lies about 1.0 eV below a gap of about 1.2 eV, with 1 hole between them for every 12 atoms."]}, "run_times": {"relaxation_and_ground_state": ["The learned potential PET-MAD, first guess at the structure, which DFT may not use (12 atoms): 13 s on 4 vCPUs (AMD EPYC).", "r²SCAN single point, 5 runs (12 atoms): from 11 s (144 k-points, light settings) to 27 s (448 k-points) on 4 vCPUs (AMD EPYC), summing to 80 s.", "r²SCAN relaxation (12 atoms, 180 k-points, 5 steps): 10 s on 16 vCPUs (AMD EPYC).", "r²SCAN single point with band energies (12 atoms, 243 k-points, bands at 117 k-points): 10 s on 16 vCPUs (AMD EPYC).", "Together these used 12 vCPU-minutes."]}}